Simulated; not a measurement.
{"title": "Dissociative adsorption, on bare Ru(0001): SiMe₃(NMe₂) dissociates at its bond to NMe₂", "sort": "dissociative adsorption", "process": "Steps of this sort occur in an inhibitor's adsorption for area-selective deposition. These molecules and this surface are one of many combinations that were calculated for comparison, and need not be a working process.", "equation": "SiMe₃(NMe₂) → SiMe₃* + NMe₂*", "notation": "A star marks what is bound to the surface. Me is methyl and NMe₂ is dimethylamido.", "surface": "bare Ru(0001)", "molecules": ["SiMe₃(NMe₂), (dimethylamino)trimethylsilane (DMATMS)"], "series": [{"series": "on several surfaces: SiMe₃(NMe₂) dissociates at its bond to NMe₂", "what_changes": "the surface", "here": "bare Ru(0001)"}, {"series": "on bare Ru(0001): SiMe₃L dissociates at its bond to L", "what_changes": "the ligand L", "here": "NMe₂"}], "method": {"slab": "The slab was cut from the bulk crystal, with 4 atomic layers. The lowest 2 are held at the bulk's places. The cell has r²SCAN+rVV10's own lattice constants. For this record DFT relaxed all but the 32 held atoms of the slab's 64 (Ru₆₄), in a periodic cell of 10.79 by 10.79 Å at 120° (1.01 nm²) that is 25 Å high.", "dft": "Plane-wave PAW DFT in our DFT code, with a cutoff of 510 eV (around which the plane waves fade out), a 3×3 mesh of k-points shifted from Γ by 0.5 and 0.5 of a step, Gaussian smearing of 0.2 eV and a dipole correction. Each gas is one molecule in a box, at the same cutoff. Structures were converged on r²SCAN+rVV10's own forces, to 0.03 eV/Å unless a doubt says otherwise, by our optimiser, in which a learned potential only chooses the next point. Each energy is then a single point with a search for lower electronic states, magnetic ones included. The values in rev-vdW-DF2 and RPBE are such single points on r²SCAN+rVV10's structures, and not those methods' own minima or saddles. RPBE has no dispersion term, so can put a state that dispersion binds, as it does a large adsorbed molecule, far too high.", "search": "Paths were searched with the potential PET-MAD (PET-MAD-S 1.6, learned from r²SCAN without spin), with D3(BJ) added. From 4 choices of reacting atoms it relaxed 240 poses with the bonds half made, tried to climb from 48 of them to saddles, and drove the bonds from 78 other starts, and found 0 paths. The choices were of these sorts: over one Ru atom; with the molecule's Si brought to a Ru atom bonded to nine Ru, and its N to a Ru atom bonded to nine Ru; with only the ligand brought to a Ru atom bonded to nine Ru. A second learned potential made 156 further searches for saddles and relaxed 200 poses of the adsorbed gas. 2 of the lowest paths were then tried in DFT. A path, or another reaction altogether, may exist.", "warnings": "The optimiser's points go through the program's interface for dynamics, which can warn of a trajectory's energy whenever the search jumps to an unrelated structure. A real change of electronic state at a given structure shows against its single point, and is then listed as a doubt."}, "known_errors": ["This sort of step missed our check against measurements. Against 10 barriers from the gas to the dissociation of H₂, CH₄ and NH₃ on elemental metals, derived from experiments, r²SCAN+rVV10 was off by 0.34 eV on average (55% of their mean size), and too low in 9. Of 24 differences over 0.3 eV between those cases, r²SCAN+rVV10 had the right sign in 24, and was off by 0.26 eV (35%) on average. Most of the references are for a rigid face, where ours relaxes. That of H₂ on Ru is on the way in from the gas, where ours is a later saddle. No precursor was checked.", "In 97 random steps of this kind, searched with one potential, a second search with twice the tries found a path more than 0.1 eV lower, or one with no barrier, in 16, where barriers averaged 0.9 eV. Three slower ones hadn't ended, and neither search can find a mechanism that wasn't among its routes.", "On our structures, mostly of non-metals, VASP's single points repeated 133 of r²SCAN+rVV10's barriers to 0.008 eV on average (1% of their mean size), and 159 reaction energies to 0.012 eV (1%). A finer k-mesh moved such values by under 0.01 eV on average (under 1%), and by 0.17 eV at most.", "Energies are electronic ones, extrapolated to no smearing, with no zero-point, thermal or entropy terms and no spin–orbit coupling. They hold for this slab and coverage, and the slab's size wasn't varied for this case."], "reacting_bonds": {"where_the_product's_search_began": "with the molecule's Si brought to a Ru atom bonded to nine Ru, and its N to a Ru atom bonded to nine Ru", "bonds_to_break": ["Si65–N79"], "pairs_that_the_search_drew_together": ["Si65–Ru51", "N79–Ru56"]}, "outcome": "No path for this step was found, so the barrier is unknown. One search ended thus: “The search hadn't ended after 540 DFT calculations.” The surface after the step is the product that the potential put first, relaxed by DFT. The lowest product found is another.", "values": [{"quantity": "barrier", "definition": "No path was found.", "eV": null}, {"quantity": "adsorption energy", "definition": "The energy of the adsorbed complex less that of the reactants apart. It's negative where the gas binds, before it reacts. Only places near the reacting sites were searched.", "eV": {"r²SCAN+rVV10": -1.45, "rev-vdW-DF2": -1.1, "RPBE": 0.72}, "agreement": "The slab's 2 methods with dispersion agree on the sign, and span 0.35 eV, or 24% of r²SCAN+rVV10's value. RPBE, without dispersion, has the opposite sign to r²SCAN+rVV10."}, {"quantity": "reaction energy", "definition": "The energy of the surface after the step less that of the reactants apart. It's negative where the step releases energy.", "eV": {"r²SCAN+rVV10": -2.01, "rev-vdW-DF2": -1.65, "RPBE": 0.26}, "agreement": "The slab's 2 methods with dispersion agree on the sign, and span 0.36 eV, or 18% of r²SCAN+rVV10's value. RPBE, without dispersion, has the opposite sign to r²SCAN+rVV10."}, {"quantity": "reaction energy to the lowest product found", "definition": "The same equation's energy, to the lowest product of a separate search over sites and conformers, which a learned potential proposed and DFT relaxed. No path to that product was calculated. This case's series take this value. Its route or site, before it relaxed: over one Ru atom. In it Si65 is bonded to C70, C74, C66, Ru64, Ru60 and Ru61; N79 is bonded to C80, C78, Ru55 and Ru50. It's the lower of the two in r²SCAN+rVV10, but in RPBE the product of the plain reaction energy lies lower.", "eV": {"r²SCAN+rVV10": -2.16, "rev-vdW-DF2": -1.74, "RPBE": 0.41}, "agreement": "The slab's 2 methods with dispersion agree on the sign, and span 0.42 eV, or 19% of r²SCAN+rVV10's value. RPBE, without dispersion, has the opposite sign to r²SCAN+rVV10."}], "states": {"about": "All of these are r²SCAN+rVV10's, unless a key names another method. An atom's number is its place in the cell, and a bonded neighbour is any atom within about 1.3 times the sum of the covalent radii, which at a saddle can be a mere contact. Energies count from the surface before the step, with any arriving gas far away. Where a molecule has no bound empty level, its LUMO is a state of its box. A d band's centre is taken from 10 eV below the Fermi level to 5 eV above. The dipole is the whole cell's, and is positive where its positive end is on top.", "in_order": [{"state": "the surface before the step", "is": "a minimum", "bonded_neighbours_Å": {"Ru51": "9 Ru at 2.57 to 2.70", "Ru56": "9 Ru at 2.57 to 2.70"}, "bader_charges_e": {"Ru51": -0.06, "Ru56": -0.06}, "work_function_eV": 5.15, "d_band_centres_from_the_fermi_level_eV": {"Ru51": -1.65, "Ru56": -1.65}, "dipole_e_Å": 0.02}, {"state": "the arriving gas", "is": "a molecule of SiC₅H₁₅N", "lengths_Å": {"Si65–N79": 1.73}, "bonded_neighbours_Å": {"Si65": "N79 1.73, C70 1.87, C66 1.87, C74 1.88", "N79": "C80 1.45, C78 1.45, Si65 1.73"}, "bader_charges_e": {"Si65": 3.02, "N79": -1.51}, "homo_lumo_gap_eV": {"r²SCAN+rVV10": 4.76}}, {"state": "the adsorbed complex", "is": "a minimum off the path, the lowest that was found with the gas whole, which may lie at another site", "energy_eV": -1.45, "lengths_Å": {"Si65–N79": 1.82, "N79–Ru51": 2.33, "H67–Ru50": 2.25}, "bonded_neighbours_Å": {"Ru50": "9 Ru at 2.57 to 2.73", "Ru51": "N79 2.33, 9 Ru at 2.65 to 2.74", "Si65": "N79 1.82, C66 1.86, C70 1.86, C74 1.88", "H67": "C66 1.11", "N79": "C80 1.48, C78 1.48, Si65 1.82, Ru51 2.33"}, "bader_charges_e": {"Ru50": -0.04, "Ru51": 0.08, "Si65": 2.98, "H67": 0.0, "N79": -1.4, "sum over the atoms from the gas": 0.03}, "work_function_eV": 3.53, "dipole_e_Å": 0.91, "other_bonds_since_the_reactants": "Ru51–N79 formed"}, {"state": "the surface after the step", "is": "a minimum", "energy_eV": -2.01, "lengths_Å": {"Si65–N79": 5.98, "Si65–Ru51": 3.74, "N79–Ru56": 2.13}, "bonded_neighbours_Å": {"Ru51": "9 Ru at 2.56 to 2.75", "Ru56": "N79 2.13, 9 Ru at 2.60 to 2.75", "Si65": "C66 1.89, C74 1.89, C70 1.90, Ru50 2.44", "N79": "C78 1.46, C80 1.46, Ru57 2.13, Ru56 2.13"}, "bader_charges_e": {"Ru51": -0.04, "Ru56": 0.14, "Si65": 2.33, "N79": -1.05, "sum over the atoms from the gas": -0.22}, "work_function_eV": 4.14, "dipole_e_Å": 0.57, "other_bonds_since_the_reactants": "Ru50–Si65 and Ru57–N79 formed"}]}, "structures": {"about": "Positions in Å of the reacting groups and the atoms that hold them, with the vacuum along +z. The slab is periodic in its plane, so two bonded atoms may be printed a cell apart. The minima and saddles are r²SCAN+rVV10's.", "the surface before the step": "Ru50 0.00 3.12 12.30; Ru51 -1.35 5.45 12.30; Ru56 0.00 7.79 12.30; Ru57 1.35 10.12 12.30", "the surface after the step": "Ru50 0.00 3.11 12.32; Ru51 -1.37 5.45 12.30; Ru56 0.01 7.83 12.37; Ru57 -4.08 0.74 12.37; Si65 0.14 3.06 14.75; C66 -1.32 2.16 15.54; H67 -1.34 1.11 15.21; H68 -1.24 2.17 16.63; H69 -2.28 2.61 15.26; C70 1.68 2.20 15.45; H71 1.65 2.25 16.55; H72 2.61 2.68 15.12; H73 1.73 1.15 15.16; C74 0.18 4.80 15.51; H75 1.06 5.35 15.16; H76 0.23 4.74 16.60; H77 -0.71 5.39 15.23; C78 4.98 0.24 14.90; N79 6.02 -0.36 14.06; C80 7.02 -0.93 14.96; H81 4.51 -0.52 15.53; H82 4.16 0.72 14.33; H83 5.40 1.03 15.53; H84 6.57 -1.70 15.60; H85 7.47 -0.15 15.58; H86 7.86 -1.42 14.42"}, "run_times": ["search for the step's paths with the learned potential PET-MAD and D3(BJ), 2 runs (86 atoms): 6,682 to 10,860 s each on 16 vCPUs (AMD EPYC).", "first guesses at the step's saddles with the learned potential PET-MAD and D3(BJ), 2 runs (86 atoms): 318 to 446 s each on 16 vCPUs (AMD EPYC).", "searches for saddles and their ends with a learned potential, and not DFT, 6 runs (86 atoms): 37 to 572 s each on one shared H100.", "turning groups about their bonds, with no energies, 2 runs: 3 to 4 s each on 4 vCPUs (AMD EPYC).", "relaxations with a learned potential, and not DFT, 3 runs (86 atoms): 33 to 87 s each on one shared H100.", "checks of the proposed structures with the learned potential PET-MAD and D3(BJ), 3 runs (86 atoms): 15 to 249 s each on 8 vCPUs (AMD EPYC).", "r²SCAN+rVV10 relaxation in our DFT code, with the learned potential PET-MAD choosing the steps, 13 runs (64 to 86 atoms): 105 to 528 s each on 16 vCPUs (AMD EPYC, Intel Xeon).", "r²SCAN+rVV10 single point in our DFT code, with a search for lower electronic states, 13 runs (64 to 86 atoms): 568 to 1,574 s each on 16 vCPUs (AMD EPYC, Intel Xeon).", "r²SCAN+rVV10 relaxation of a molecule in our DFT code, with the learned potential PET-MAD choosing the steps (22 atoms): 36 s on 8 vCPUs (AMD EPYC).", "r²SCAN+rVV10 single point of a molecule in our DFT code, with a search for lower electronic states (22 atoms): 35 s on 8 vCPUs (AMD EPYC).", "r²SCAN+rVV10 search for saddles and their ends in our DFT code, with the learned potential PET-MAD choosing the steps, 2 runs (86 atoms): 35,514 to 47,686 s each on 16 vCPUs (AMD EPYC, Intel Xeon).", "search for the lowest product with the learned potential PET-MAD and D3(BJ) (86 atoms): 478 s on 16 vCPUs (Intel Xeon).", "rev-vdW-DF2 single point in our DFT code, with a search for lower electronic states, 5 runs (64 to 86 atoms): 309 to 577 s each on 16 vCPUs (AMD EPYC, Intel Xeon).", "RPBE single point in our DFT code, with a search for lower electronic states, 5 runs (64 to 86 atoms): 249 to 987 s each on 16 vCPUs (AMD EPYC, AMD EPYC 9755, Intel Xeon).", "rev-vdW-DF2 single point of a molecule in our DFT code, with a search for lower electronic states (22 atoms): 20 s on 8 vCPUs (AMD EPYC).", "RPBE single point of a molecule in our DFT code, with a search for lower electronic states (22 atoms): 12 s on 8 vCPUs (AMD EPYC).", "r²SCAN+rVV10 force constants by finite differences in our DFT code, 4 runs (64 to 86 atoms): 492 to 2,467 s each on 16 vCPUs (AMD EPYC, Intel Xeon).", "r²SCAN+rVV10 force constants by finite differences in our DFT code (22 atoms): 260 s on 8 vCPUs (AMD EPYC)."]}